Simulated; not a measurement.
{"formula": "CuRhSe2", "space_group": "R-3m", "property": "band gap", "method": {"name": "HSE06, without phonons or spin–orbit coupling, but for the values that name the coupling", "program": "dft", "known_error": "In our tests on 13 compounds of Ru, Rh or Os without moments, to which it gave under 2.3 eV, HSE06's gap was always wider than the measured one, by 0.35 eV on average."}, "notes": ["HSE06's band edges were sought on its k-mesh, at points where the ground state's bands lie at or near their edges, and where its own levels pointed to a narrower gap. So a place that symmetry doesn't fix is usually taken from those bands, and is only rough.", "The change that spin–orbit coupling makes to the gap is from HSE06 made self-consistent with it.", "Coordinates of k are in the reciprocal axes of the conventional cell."], "values": {"band_gap_eV": 0.96, "gap_type": "indirect", "valence_top_at": "zone-boundary point k = (0, 0, 1.5)", "conduction_bottom_at": "near k = (0, 0.31, 0.89)", "least_direct_gap_eV": 1.86, "least_direct_gap_at": "near k = (0.02, 0.26, 0.9)", "band_gap_with_spin_orbit_eV": 0.78, "least_direct_gap_with_spin_orbit_eV": 1.8}, "structure": {"cell": {"a": 3.723, "c": 21.084}, "sites": [["Cu", "3a", 0, 0, 0], ["Rh", "3b", 0, 0, 0.5], ["Se", "6c", 0, 0, 0.107]], "relaxed_in": "r²SCAN", "starting_structure": "a calculated one from the Alexandria database"}, "ground_state": {"method": "r²SCAN", "program": "dft", "energy_above_hull_meV_per_atom": 119, "band_gap_eV": 0.4, "magnetic_order": "none"}, "run_times": {"this_property": ["HSE06 single point with band energies (4 atoms, 196 k-points, bands at 4 k-points): 22 s on 16 vCPUs (Intel Xeon).", "HSE06 single point (4 atoms, 196 k-points): 10 s on 16 vCPUs (AMD EPYC).", "r²SCAN+SOC single point with band energies (4 atoms, 196 k-points, with a search for the band edges over many further k-points): 5 s on 16 vCPUs (AMD EPYC).", "HSE06+SOC single point with band energies (4 atoms, 196 k-points, bands at 2 k-points): 1.8 min on 16 vCPUs (AMD EPYC).", "Together these used 39 vCPU-minutes."]}}